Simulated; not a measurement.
{"formula": "C9H9BN6O3", "space_group": "P6_3/m", "property": "band gap under pressure", "method": {"name": "r²SCAN+rVV10, from cells of slightly less and more volume with the shape and atoms relaxed, at 0 K", "program": "dft", "known_error": "In our tests of r²SCAN on nine mostly stiff crystals without moments, the gap's dE/d ln V was on average 1.0 eV from the measured one and its dE/dP 7 meV per GPa, though a soft crystal's error per GPa can be many times that."}, "notes": ["Its molecules, chains or layers are only weakly bound to one another, so the modulus, and any slope per GPa, is rough.", "The remaining notes are on the crystal's structure and ground state.", "A measured crystal that otherwise matches it is reported with a distortion to a lower symmetry, which the calculated one lacks.", "In a crystal of molecules, the gap in r²SCAN+rVV10 was typically 35 to 45% narrower than by G₀W₀ in our tests."], "structure": {"cell": {"a": 10.037, "c": 6.119}, "sites": [["C", "6h", 0.2988, 0.1072, 0.25], ["C", "6h", 0.367, 0.2636, 0.25], ["C", "6h", 0.5386, 0.1866, 0.25], ["H", "6h", 0.0191, 0.6757, 0.25], ["H", "6h", 0.1411, 0.4644, 0.25], ["H", "6h", 0.1776, 0.0234, 0.25], ["B", "2c", "1/3", "2/3", 0.25], ["O", "6h", 0.2543, 0.5094, 0.25], ["N", "6h", 0.4063, 0.0595, 0.25], ["N", "6h", 0.5233, 0.3151, 0.25]], "relaxed_in": "r²SCAN+rVV10", "starting_structure": "a measured one from the Crystallography Open Database"}, "values": {"gap_slope_with_pressure_meV_per_GPa": -116, "gap_slope_with_log_volume_eV": 1.76, "least_direct_gap_slope_with_log_volume_eV": 1.76, "hydrostatic_bulk_modulus_GPa": 15.2}, "ground_state": {"method": "r²SCAN+rVV10", "program": "dft", "energy_above_hull_meV_per_atom": 195, "band_gap_eV": 3.72, "magnetic_order": "none"}, "notes_on_the_results": {"notes": ["With 2% less and more volume (steps of 0.02 in ln V), and the shape and atoms relaxed, the pressure changes by +0.33 and −0.28 GPa, which is a bulk modulus of 15.2 GPa. Each 1% of volume changes a by 0.22% and c by 0.57%.", "The r²SCAN+rVV10 gap changes by −36 meV when squeezed and by +34 meV when stretched, so dE/d ln V is 1.76 eV and dE/dP is −115.9 meV per GPa.", "The gap stays direct, so the least direct gap has nearly the same slope.", "The remaining notes are on the crystal's structure and ground state.", "Its volume ends 5% smaller than in the measured structure from which it began. The calculation leaves out thermal and zero-point expansion.", "The crystal's relaxation began in space group P-3 with 56 atoms in the primitive cell, and ended within 0.03 Å of the higher symmetry of space group P6_3/m."]}, "run_times": {"this_property": ["r²SCAN+rVV10 relaxation in a fixed cell, 5 runs (56 atoms, 72 k-points): from 9 s (1 step) to 29 s (8 steps) on 16 vCPUs, summing to 79 s.", "r²SCAN+rVV10 single point with band energies, 3 runs (56 atoms, 24 k-points, bands at 28 k-points): 9 to 17 s each on 16 vCPUs, summing to 36 s.", "Together these used 31 vCPU-minutes."]}}